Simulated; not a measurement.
{"formula": "C7H9Br4NTi", "space_group": "Aea2", "property": "orbital make-up of the electronic states", "method": {"name": "r²SCAN+rVV10, with Löwdin's projections of the states", "program": "our DFT code", "known_error": "In our tests on 61 crystals, our DFT code and VASP agreed within 0.05 eV on a centre and 1 point on a share nine times in ten, but another choice of orbitals often changes a share by 10 to 60% of itself, and typically moves a centre by 0.1 eV, or by 0.3 for an early metal's d and 0.7 for a metal's p."}, "notes": ["Our DFT code projects the states on free atoms' orbitals, made orthogonal by Löwdin's method, and our own script averages over energy, so counts and shares are approximate.", "A shell's centre is the mean energy of the middle 80% of its filled states, over all its element's atoms, and its marks are the means around their 10% and 90% points. Its count includes its share of the bonds, so a formally empty shell has one too.", "What a shell has below the lowest energy that is counted, as in the 2s bands of N, O and F, is left out, so its count can be short.", "Energies are from the valence-band top, and states are counted down to −12 eV. A shell may have gaps between its marks, so its centre is a mean and needn't be a level. Weight in a distant band can pull a mark far out, and the centre too.", "The shares of the highest filled and the lowest empty state are means over any states that are degenerate with them. Those within 0.3 eV can differ, since a flatter band nearby can outweigh that state.", "The rest of the states lies in shells that aren't named, such as most elements' outer s, or in no orbital, as between the atoms. Most metals' empty p shells aren't projected on, so their neighbours' counts and shares take in part of that weight.", "These states are calculated without spin–orbit coupling, which would split Br 4p.", "The remaining notes are on the crystal's structure and ground state.", "In a crystal of molecules, the gap in r²SCAN+rVV10 was typically 35 to 45% narrower than by G₀W₀ in our tests."], "structure": {"cell": {"a": 10.966, "b": 11.601, "c": 9.777}, "sites": [["N", "4a", 0, 0, 0], ["H", "4a", 0, 0, 0.3927], ["H", "8b", 0.0542, 0.2197, 0.9175], ["H", "8b", 0.1052, 0.1565, 0.262], ["H", "8b", 0.1574, 0.2427, 0.0531], ["H", "8b", 0.1921, 0.1408, 0.9244], ["Ti", "4a", 0, 0, 0.7779], ["C", "4a", 0, 0, 0.2819], ["C", "8b", 0.0572, 0.0856, 0.0682], ["C", "8b", 0.0584, 0.0869, 0.2101], ["C", "8b", 0.1185, 0.1772, 0.9864], ["Br", "8b", 0.0946, 0.133, 0.6283], ["Br", "8b", 0.1852, 0.3869, 0.3175]], "relaxed_in": "r²SCAN+rVV10", "starting_structure": "a measured one from the Crystallography Open Database"}, "values": {"filled_shells": {"N 2p": {"electrons_per_atom": 3.6, "centre_eV": -4.39, "lower_mark_eV": -9.6, "upper_mark_eV": -1.1}, "H 1s": {"electrons_per_atom": 0.7, "centre_eV": -4.79, "lower_mark_eV": -9.7, "upper_mark_eV": -2.4}, "Ti 3d": {"electrons_per_atom": 2.3, "centre_eV": -1.98, "lower_mark_eV": -3.1, "upper_mark_eV": -1.1}, "C 2p": {"electrons_per_atom": 2.9, "centre_eV": -4.19, "lower_mark_eV": -8.4, "upper_mark_eV": -0.8}, "Br 4p": {"electrons_per_atom": 5.3, "centre_eV": -1.31, "lower_mark_eV": -2.6, "upper_mark_eV": -0.2}}, "shares_within_0.3_eV_of_the_valence_band_top_percent": {"Br 4p": 59, "C 2p": 35, "H 1s": 3, "N 2p": 2, "Ti 3d": 1}, "shares_within_0.3_eV_of_the_conduction_band_bottom_percent": {"Ti 3d": 77, "Br 4p": 19, "C 2p": 2, "the rest": 2}, "shares_of_the_highest_filled_state_percent": {"C 2p": 62, "Br 4p": 31, "H 1s": 5, "N 2p": 1, "the rest": 1}, "shares_of_the_lowest_empty_state_percent": {"Ti 3d": 79, "Br 4p": 18, "H 1s": 1, "the rest": 2}}, "ground_state": {"method": "r²SCAN+rVV10", "program": "our DFT code", "energy_above_hull_meV_per_atom": 111, "magnetic_order": "none"}, "notes_on_the_results": {"notes": ["The remaining notes are on the crystal's structure and ground state.", "The crystal's relaxation began in space group C2 with 44 atoms in the primitive cell, and ended within 0.03 Å of the higher symmetry of space group Aea2."]}, "run_times": {"this_property": ["Our DFT code, r²SCAN+rVV10 single point with density of states (44 atoms, 48 k-points, 320-point k-mesh for the density of states): 1.7 min on 16 vCPUs (AMD EPYC)."]}}